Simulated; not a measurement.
{"formula": "V2MoTe6", "space_group": "C2/m", "property": "orbital make-up of the electronic states", "method": {"name": "r²SCAN+rVV10, with Löwdin's projections of the states", "program": "our DFT code", "known_error": "In our tests on 61 crystals, our DFT code and VASP agreed within 0.05 eV on a centre and 1 point on a share nine times in ten, but another choice of orbitals often changes a share by 10 to 60% of itself, and typically moves a centre by 0.1 eV, or by 0.3 for an early metal's d and 0.7 for a metal's p."}, "notes": ["Our DFT code projects the states on free atoms' orbitals, made orthogonal by Löwdin's method, and our own script averages over energy, so counts and shares are approximate.", "A shell's centre is the mean energy of the middle 80% of its filled states, over all its element's atoms, and its marks are the means around their 10% and 90% points. Its count includes its share of the bonds, so a formally empty shell has one too.", "Energies are from the Fermi level, and states are counted down to −17 eV. A shell may have gaps between its marks, so its centre is a mean and needn't be a level. Weight in a distant band can pull a mark far out, and the centre too.", "Densities of states are of both spins, and are converged to about 5%, except beside narrow peaks and in dips. Those at the Fermi level are averaged over about 0.1 eV, so beside a steep edge they take in its tail.", "The rest of the states lies in shells that aren't named, such as most elements' outer s, or in no orbital, as between the atoms. Most metals' empty p shells aren't projected on, so their neighbours' counts and shares take in part of that weight.", "These states are calculated without spin–orbit coupling, which would split Te 5p.", "The remaining notes are on the crystal's structure and ground state.", "A non-collinear magnetic order, of which none was calculated, may be lower.", "r²SCAN+rVV10 can give a metal moments that are too large, or that the real one lacks, and can choose the wrong order."], "caution": "The crystal's structure or ground state is in some doubt; see the notes after the results.", "structure": {"cell": {"a": 14.607, "b": 3.665, "c": 9.171, "beta": 109.63}, "sites": [["V", "4i", 0.3556, 0, 0.6993], ["Mo", "2a", 0, 0, 0], ["Te", "4i", 0.0116, 0, 0.307], ["Te", "4i", 0.2931, 0, 0.3775], ["Te", "4i", 0.3546, 0, 0.9818]], "relaxed_in": "r²SCAN+rVV10", "starting_structure": "a calculated one from the Open Quantum Materials Database"}, "values": {"filled_shells": {"V 3d": {"electrons_per_atom": 3.9, "centre_eV": -1.69, "lower_mark_eV": -4.4, "upper_mark_eV": -0.3}, "Mo 4d": {"electrons_per_atom": 5.4, "centre_eV": -2.47, "lower_mark_eV": -5.9, "upper_mark_eV": -0.5}, "Te 5s": {"electrons_per_atom": 1.8, "centre_eV": -11.29, "lower_mark_eV": -12.3, "upper_mark_eV": -7.8}, "Te 5p": {"electrons_per_atom": 4.2, "centre_eV": -2.97, "lower_mark_eV": -5.0, "upper_mark_eV": -1.0}}, "states_at_the_fermi_level_per_eV_per_atom": 0.34, "mean_states_per_eV_per_atom_in_ranges_from_the_fermi_level": {"−1.5 to 0 eV": 0.76, "−0.3 to 0 eV": 0.6, "0 to 0.3 eV": 0.37, "0 to 1.5 eV": 0.51}, "shares_at_the_fermi_level_percent": {"V 3d": 41, "Te 5p": 39, "Mo 4d": 16, "Te 5s": 1, "the rest": 2}, "states_at_the_fermi_level_per_eV_per_atom_of_its_element": {"V 3d": 0.64, "Mo 4d": 0.5, "Te 5s": 0.007, "Te 5p": 0.2}}, "ground_state": {"method": "r²SCAN+rVV10", "program": "our DFT code", "energy_above_hull_meV_per_atom": 117, "magnetic_order": "antiferromagnetic"}, "notes_on_the_results": {"notes": ["Within 1.5 eV of the Fermi level the density of states, per eV and atom and averaged over about 0.1 eV, is highest (0.94) at −1.45 eV. Within 1.5 eV of the Fermi level it is lowest (0.22) at +1.25 eV.", "The remaining notes are on the crystal's structure and ground state.", "In its magnetic order, a distortion strains the crystal by up to 0.9% and shifts atoms by up to 0.03 Å, which is averaged out in the structure that is given."]}, "run_times": {"this_property": ["Our DFT code, r²SCAN+rVV10 single point with density of states (18 atoms, 120 k-points, 800-point k-mesh for the density of states, spin-polarised): 3.9 min on 16 vCPUs (AMD EPYC)."]}}